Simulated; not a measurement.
{"series": "On the (110) face of a rutile difluoride, BCl₃ hands one Cl to a metal atom, and leaves with one of the surface's halogen atoms", "what_changes": "the compound", "about": "These values are gathered from the members' own records, and the series may have further members that aren't given here. A pair of members is compared in the methods that have both. The methods disagree on it if two put it in opposite orders, each by more than any stated margin, and it's otherwise too close to tell if one is within that margin. Signs are counted likewise. A percentage is null where the mean size is within the margin. Agreement between methods doesn't show that they're right.", "quantities": [{"quantity": "the largest rise on the whole way from the reactants to the products, any desorption included, in eV", "methods_and_checks": ["A model of a step in thermal atomic layer etching. Materials and reagents are varied systematically, so this pair needn't be a known or workable etch. A star marks what is bound to the surface. Each gas is the one written molecule, though some would condense or form dimers, as those of Al and Ga do strongly. Plane-wave PAW DFT on slabs in the DFT code, with no zero-point terms. A learned potential proposed the structures, r²SCAN+rVV10 converged them, and any other method is a single point on those. This sort missed our check against the temperatures at which chlorosilanes begin to exchange Cl for F on fluoride powders, which tests only an order. Over 14 cases, the path's highest point over the free reagent in r²SCAN+rVV10 put 16 of 22 like pairs (73%) in the measured order, where the mark was 75% and chance gives 50%. No other reagent or sort of surface was tested. Si(CH₃)₄, which doesn't react, lay above SiCl₄ on 5 of the 5 fluorides that have both values, where the mark was 5 of 6. No single step's measured barrier was found. RPBE has no dispersion term, so can put a state that dispersion binds, as it does a large adsorbed molecule, far too high. The methods' agreement is therefore also counted without it. A search with twice the effort and another seed led DFT to a highest saddle or a product over 0.1 eV lower in 8 of 28 repeated cases (by up to 1.19 eV), and to another sort of outcome in 3. On bare oxides alone, it found a lower one in 4 of 7. "], "members": [{"member": "MgF₂", "note": "F* + BCl₃ → Cl* + BFCl₂. B goes to a bridging F that isn't bonded to that Mg atom. Once the gas had left, the ligand moved to another atom. The path was followed only to where the leaving halogen is still bonded to the surface, so a saddle may follow, and the rise may be larger. In r²SCAN+rVV10 it is the leaving molecule's desorption (with any later settling of the surface), after the exchange, from the most strongly bound state that a separate search found, into which no path was calculated. Along the path alone it's 0.58 eV. No saddle was found on its path. Its own record lists a doubt.", "r²SCAN+rVV10": 0.99, "HSE06-D3(BJ)": 0.97, "rev-vdW-DF2": 0.74, "RPBE": 0.25, "ωB97M-V": 0.95}, {"member": "ZnF₂", "note": "F* + BCl₃ → Cl* + BFCl₂. B goes to a bridging F that isn't bonded to that Zn atom. In r²SCAN+rVV10 it is the leaving molecule's desorption (with any later settling of the surface), after the exchange, from the most strongly bound state that was found, into which no path was calculated. Along the path alone it's 0.49 eV. No saddle was found on its path.", "r²SCAN+rVV10": 1.54, "HSE06-D3(BJ)": 1.46, "rev-vdW-DF2": 1.19, "RPBE": 0.2, "ωB97M-V": 1.42}], "agreement": {"margin": 0.03, "all methods but RPBE": {"on_each_member's_sign": {"agree": 2, "disagree": 0}, "on_each_pair's_order": {"agree": 1, "disagree": 0}}, "all methods": {"on_each_member's_sign": {"agree": 2, "disagree": 0}, "on_each_pair's_order": {"agree": 0, "disagree": 1}}, "HSE06-D3(BJ) against r²SCAN+rVV10": {"on_each_member's_sign": {"agree": 2, "disagree": 0}, "on_each_pair's_order": {"agree": 1, "disagree": 0}, "mean_difference": -0.05, "mean_absolute_difference_as_percent_of_the_mean_size": 4.0, "mean_absolute_difference_in_changes_between_members_as_percent_of_their_mean_size": 10.9}, "rev-vdW-DF2 against r²SCAN+rVV10": {"on_each_member's_sign": {"agree": 2, "disagree": 0}, "on_each_pair's_order": {"agree": 1, "disagree": 0}, "mean_difference": -0.3, "mean_absolute_difference_as_percent_of_the_mean_size": 23.7, "mean_absolute_difference_in_changes_between_members_as_percent_of_their_mean_size": 18.2}, "ωB97M-V against r²SCAN+rVV10": {"on_each_member's_sign": {"agree": 2, "disagree": 0}, "on_each_pair's_order": {"agree": 1, "disagree": 0}, "mean_difference": -0.08, "mean_absolute_difference_as_percent_of_the_mean_size": 6.3, "mean_absolute_difference_in_changes_between_members_as_percent_of_their_mean_size": 14.5}, "RPBE against r²SCAN+rVV10": {"on_each_member's_sign": {"agree": 2, "disagree": 0}, "on_each_pair's_order": {"agree": 0, "disagree": 1}, "mean_difference": -1.04, "mean_absolute_difference_as_percent_of_the_mean_size": 82.2, "mean_absolute_difference_in_changes_between_members_as_percent_of_their_mean_size": 109.1}}}, {"quantity": "the adsorption energy, in eV", "methods_and_checks": ["A model of a step in thermal atomic layer etching. Materials and reagents are varied systematically, so this pair needn't be a known or workable etch. A star marks what is bound to the surface. Each gas is the one written molecule, though some would condense or form dimers, as those of Al and Ga do strongly. Plane-wave PAW DFT on slabs in the DFT code, with no zero-point terms. A learned potential proposed the structures, r²SCAN+rVV10 converged them, and any other method is a single point on those. This sort missed our check against the temperatures at which chlorosilanes begin to exchange Cl for F on fluoride powders, which tests only an order. Over 14 cases, the path's highest point over the free reagent in r²SCAN+rVV10 put 16 of 22 like pairs (73%) in the measured order, where the mark was 75% and chance gives 50%. No other reagent or sort of surface was tested. Si(CH₃)₄, which doesn't react, lay above SiCl₄ on 5 of the 5 fluorides that have both values, where the mark was 5 of 6. No single step's measured barrier was found. RPBE has no dispersion term, so can put a state that dispersion binds, as it does a large adsorbed molecule, far too high. The methods' agreement is therefore also counted without it. A search with twice the effort and another seed led DFT to a highest saddle or a product over 0.1 eV lower in 8 of 28 repeated cases (by up to 1.19 eV), and to another sort of outcome in 3. On bare oxides alone, it found a lower one in 4 of 7. "], "members": [{"member": "MgF₂", "note": "F* + BCl₃ → Cl* + BFCl₂. The gas is bound as an adduct, by its B to the surface's F. Once the gas had left, the ligand moved to another atom. Its own record lists a doubt.", "r²SCAN+rVV10": -0.84, "HSE06-D3(BJ)": -0.88, "rev-vdW-DF2": -0.6, "RPBE": 0.25, "ωB97M-V": -0.85}, {"member": "ZnF₂", "note": "F* + BCl₃ → Cl* + BFCl₂. The gas is bound as an adduct, by its B to the surface's F.", "r²SCAN+rVV10": -1.35, "HSE06-D3(BJ)": -1.25, "rev-vdW-DF2": -1.06, "RPBE": 0.0, "ωB97M-V": -1.29}], "agreement": {"margin": 0.03, "all methods but RPBE": {"on_each_member's_sign": {"agree": 2, "disagree": 0}, "on_each_pair's_order": {"agree": 1, "disagree": 0}}, "all methods": {"on_each_member's_sign": {"agree": 0, "disagree": 1, "too_close_to_tell": 1}, "on_each_pair's_order": {"agree": 1, "disagree": 0}}, "HSE06-D3(BJ) against r²SCAN+rVV10": {"on_each_member's_sign": {"agree": 2, "disagree": 0}, "on_each_pair's_order": {"agree": 1, "disagree": 0}, "mean_difference": 0.03, "mean_absolute_difference_as_percent_of_the_mean_size": 6.4, "mean_absolute_difference_in_changes_between_members_as_percent_of_their_mean_size": 27.5}, "rev-vdW-DF2 against r²SCAN+rVV10": {"on_each_member's_sign": {"agree": 2, "disagree": 0}, "on_each_pair's_order": {"agree": 1, "disagree": 0}, "mean_difference": 0.265, "mean_absolute_difference_as_percent_of_the_mean_size": 24.2, "mean_absolute_difference_in_changes_between_members_as_percent_of_their_mean_size": 9.8}, "ωB97M-V against r²SCAN+rVV10": {"on_each_member's_sign": {"agree": 2, "disagree": 0}, "on_each_pair's_order": {"agree": 1, "disagree": 0}, "mean_difference": 0.025, "mean_absolute_difference_as_percent_of_the_mean_size": 3.2, "mean_absolute_difference_in_changes_between_members_as_percent_of_their_mean_size": 13.7}, "RPBE against r²SCAN+rVV10": {"on_each_member's_sign": {"agree": 0, "disagree": 1, "too_close_to_tell": 1}, "on_each_pair's_order": {"agree": 1, "disagree": 0}, "mean_difference": 1.22, "mean_absolute_difference_as_percent_of_the_mean_size": 111.4, "mean_absolute_difference_in_changes_between_members_as_percent_of_their_mean_size": 51.0}}}, {"quantity": "the reaction energy, in eV", "methods_and_checks": ["A model of a step in thermal atomic layer etching. Materials and reagents are varied systematically, so this pair needn't be a known or workable etch. A star marks what is bound to the surface. Each gas is the one written molecule, though some would condense or form dimers, as those of Al and Ga do strongly. Plane-wave PAW DFT on slabs in the DFT code, with no zero-point terms. A learned potential proposed the structures, r²SCAN+rVV10 converged them, and any other method is a single point on those. This sort missed our check against the temperatures at which chlorosilanes begin to exchange Cl for F on fluoride powders, which tests only an order. Over 14 cases, the path's highest point over the free reagent in r²SCAN+rVV10 put 16 of 22 like pairs (73%) in the measured order, where the mark was 75% and chance gives 50%. No other reagent or sort of surface was tested. Si(CH₃)₄, which doesn't react, lay above SiCl₄ on 5 of the 5 fluorides that have both values, where the mark was 5 of 6. No single step's measured barrier was found. RPBE has no dispersion term, so can put a state that dispersion binds, as it does a large adsorbed molecule, far too high. The methods' agreement is therefore also counted without it. A search with twice the effort and another seed led DFT to a highest saddle or a product over 0.1 eV lower in 8 of 28 repeated cases (by up to 1.19 eV), and to another sort of outcome in 3. On bare oxides alone, it found a lower one in 4 of 7. "], "members": [{"member": "MgF₂", "note": "F* + BCl₃ → Cl* + BFCl₂. Once the gas had left, the ligand moved to another atom. A first search with the ligand held on the reacting atom put it 0.5 eV higher in r²SCAN+rVV10. Its own record lists a doubt.", "r²SCAN+rVV10": -0.26, "HSE06-D3(BJ)": -0.31, "rev-vdW-DF2": -0.14, "RPBE": -0.01, "ωB97M-V": -0.29}, {"member": "ZnF₂", "note": "F* + BCl₃ → Cl* + BFCl₂.", "r²SCAN+rVV10": -0.86, "HSE06-D3(BJ)": -0.84, "rev-vdW-DF2": -0.84, "RPBE": -0.62, "ωB97M-V": -0.91}], "agreement": {"margin": 0.03, "all methods but RPBE": {"on_each_member's_sign": {"agree": 2, "disagree": 0}, "on_each_pair's_order": {"agree": 1, "disagree": 0}}, "all methods": {"on_each_member's_sign": {"agree": 1, "disagree": 0, "too_close_to_tell": 1}, "on_each_pair's_order": {"agree": 1, "disagree": 0}}, "HSE06-D3(BJ) against r²SCAN+rVV10": {"on_each_member's_sign": {"agree": 2, "disagree": 0}, "on_each_pair's_order": {"agree": 1, "disagree": 0}, "mean_difference": -0.015, "mean_absolute_difference_as_percent_of_the_mean_size": 6.2, "mean_absolute_difference_in_changes_between_members_as_percent_of_their_mean_size": 11.7}, "rev-vdW-DF2 against r²SCAN+rVV10": {"on_each_member's_sign": {"agree": 2, "disagree": 0}, "on_each_pair's_order": {"agree": 1, "disagree": 0}, "mean_difference": 0.07, "mean_absolute_difference_as_percent_of_the_mean_size": 12.5, "mean_absolute_difference_in_changes_between_members_as_percent_of_their_mean_size": 16.7}, "ωB97M-V against r²SCAN+rVV10": {"on_each_member's_sign": {"agree": 2, "disagree": 0}, "on_each_pair's_order": {"agree": 1, "disagree": 0}, "mean_difference": -0.04, "mean_absolute_difference_as_percent_of_the_mean_size": 7.1, "mean_absolute_difference_in_changes_between_members_as_percent_of_their_mean_size": 3.3}, "RPBE against r²SCAN+rVV10": {"on_each_member's_sign": {"agree": 1, "disagree": 0, "too_close_to_tell": 1}, "on_each_pair's_order": {"agree": 1, "disagree": 0}, "mean_difference": 0.245, "mean_absolute_difference_as_percent_of_the_mean_size": 43.7, "mean_absolute_difference_in_changes_between_members_as_percent_of_their_mean_size": 1.7}}}]}